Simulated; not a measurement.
{"title": "The resistivity that dilute Sb adds to NiAl", "method": "Plane-wave PAW DFT in our DFT code, at 570 eV with a Fermi–Dirac smearing of 0.1 eV. In a small cell of 64 sites, r²SCAN relaxed each defect from one or more shaken starts with no symmetry, and the lowest end was searched for lower electronic and magnetic states in each functional but LAK, which is run without spin, and only where r²SCAN finds no moment. A moment that gains under 0.01 eV is dropped. That form, and up to two within 0.2 eV of it, were then relaxed with their symmetry held in a large cell of 216 sites at the crystal's own lattice, which chose between them. The resistivity is that of a lone defect in the infinite metal, to all orders in the large cell's self-consistent potential (on 4×4×4 k-points), and is averaged over its equivalent sites and orientations. One at.% is one defect for each 100 of the crystal's atoms. PBEsol, RPBE and LAK take the same structure, scaled to their own volume of the crystal. It's the cold, dilute limit, with no phonons, clusters or Kondo effect, and with no spin–orbit coupling unless that is named.", "our tests": "In our r²SCAN tests on about ten symmetric defects in six good metals, a denser mesh or a smearing of 0.04 eV changed the resistivity by at most 2%, and a cell of half the size by at most 4% (or 5% for one very weak scatterer). On 28 impurities' places, about twice as many fresh starts of the same kinds found nothing lower by more than about 0.01 eV, but other kinds of start often did. The functionals' spread is no bound on the error. Where H, B, C, N, O, F, P, S, Cl or Ar stands for a host atom, it was also searched from farther off that site. That found a lower form or pair at about one site in five, as their records say. Other guests had that search only in a few roomy hosts. About 600 of the searched sites also had a wider search in VASP, which led to a still lower form or pair at about 4% of them, so some of the rest probably have one too.", "lab check": "This method passed its lab check on elemental metals. The main method differed from the measured residual resistivities of 67 solutes and vacancies, in 12 elemental metals, by 30% on average, where our limit for passing is 35%. The 6 vacancies were off by a factor of 1.6 on average (5 too high), and the 12 solutes in cobalt by a factor of 1.6 on average (11 too low). The worst was a magnetic solute, too low by a factor of 4.9 in r²SCAN, but within a quarter in three other functionals. The main method differed from 6 less certain values, among them Ru's only two, by a factor of 2.3 on average. We found no measurement for Rh, Ir or a compound.", "host": {"formula": "NiAl", "structure": "CsCl type", "space group": "Pm-3m (221)", "a, b and c in r²SCAN, Å": [2.864, 2.864, 2.864]}, "defects": [{"defect": "Sb on the Ni site", "the added resistivity in the dilute limit, in µΩ·cm per at.%, as a mean over directions": {"r²SCAN": 5.36, "PBEsol": 5.21, "RPBE": 5.27, "LAK": 5.59}, "the methods' range, as % of their mean": 7, "that resistivity from the small cell, in r²SCAN": {"relaxed": 4.52, "with the host's atoms left on their sites": 6.92}, "the relaxed defect, in r²SCAN": {"nearest atoms' distances from it, Å (and those of their sites in the perfect crystal)": ["8 Al at 2.69 (2.48)", "6 Ni at 2.84 (2.86)"], "largest move of a host atom, Å": 0.21, "swelling of the crystal at a fixed number of sites, Å³, from the stress": 16.4, "Bader charge, e": -1.48, "host atoms' median Bader charges, e": {"Ni": -1.95, "Al": 1.94}}, "search": {"starts": 1}, "doubts": ["Some of these results are doubtful; see the notes after them."], "notes_on_the_results": {"doubts": ["The small cell's value is 16% lower, so the large one's may not have converged.", "Its r²SCAN energy of formation is about 0.4 eV lower than in the small cell, and so may not have converged.", "In r²SCAN it lies 0.5 eV above two separate defects, Sb on the Al site and Al on the Ni site, so it's probably only metastable against parting into those."]}}, {"defect": "Sb on the Al site", "the added resistivity in the dilute limit, in µΩ·cm per at.%, as a mean over directions": {"r²SCAN": 1.87, "PBEsol": 1.85, "RPBE": 1.91, "LAK": 1.89}, "the methods' range, as % of their mean": 3, "that resistivity from the small cell, in r²SCAN": {"relaxed": 1.8, "with the host's atoms left on their sites": 1.56}, "the relaxed defect, in r²SCAN": {"nearest atoms' distances from it, Å (and those of their sites in the perfect crystal)": ["8 Ni at 2.54 (2.48)", "6 Al at 2.93 (2.86)"], "largest move of a host atom, Å": 0.07, "swelling of the crystal at a fixed number of sites, Å³, from the stress": 8.0, "Bader charge, e": -0.2, "host atoms' median Bader charges, e": {"Ni": -1.94, "Al": 1.94}}, "search": {"starts": 1}}], "where it sits": {"about": "Each place's energy over the lowest one's, in eV, with any host atom that it replaces returned to the crystal. Vibrations are left out, and this doesn't say how much dissolves. The energies depend on the host's chemical potentials, and are given at the two outer bounds, where one of its own point defects costs nothing. A compound that forms a second phase first can stop an eV or more short of either. A functional is left out if those defects lack it, or if in it they would form by themselves. A place that is lowest at both bounds is lowest at any composition, and otherwise these don't settle it.", "at the bound that is rich in Ni": {"on the Ni site": {"r²SCAN": 3.26, "PBEsol": 3.08, "RPBE": 2.78}, "on the Al site": {"r²SCAN": 0.0, "PBEsol": 0.0, "RPBE": 0.0}}, "at the bound that is rich in Al": {"on the Ni site": {"r²SCAN": 1.21, "PBEsol": 1.09, "RPBE": 0.97}, "on the Al site": {"r²SCAN": 0.0, "PBEsol": 0.0, "RPBE": 0.0}}, "halfway between those": {"on the Ni site": {"r²SCAN": 2.23, "PBEsol": 2.08, "RPBE": 1.88}, "on the Al site": {"r²SCAN": 0.0, "PBEsol": 0.0, "RPBE": 0.0}}}, "series": ["The resistivity of Sb in place of an atom in conductors for wiring", "The resistivity of foreign atoms on the Ni site of NiAl", "The resistivity of foreign atoms on the Al site of NiAl"], "structures, in r²SCAN": {"crystal": {"primitive vectors, Å": [[2.864, 0.0, 0.0], [0.0, 2.864, 0.0], [0.0, 0.0, 2.864]], "atoms, Å": ["Ni 0 0 0", "Al 1.432 1.432 1.432"], "supercell, in primitive vectors": [[3, 3, 3], [-3, 3, -3], [-3, -3, 3]]}, "Sb on the Ni site": {"place in the crystal, Å": [0.0, 0.0, 0.0], "nearest atoms, from there": ["Sb 0 0 0", "Al 1.553 -1.553 -1.553", "Al -1.553 1.553 1.553", "Al 1.553 1.553 1.553", "Al 1.553 1.553 -1.553", "Al 1.553 -1.553 1.553", "Al -1.553 -1.553 -1.553", "Al -1.553 -1.553 1.553", "Al -1.553 1.553 -1.553", "Ni 2.843 0 0", "Ni -2.843 0 0", "Ni 0 0 2.843", "Ni 0 0 -2.843", "Ni 0 2.843 0", "Ni 0 -2.843 0", "Ni 0 2.874 -2.874", "Ni 0 -2.874 2.874", "Ni 0 -2.874 -2.874", "Ni 2.874 2.874 0", "Ni 2.874 -2.874 0", "Ni 2.874 0 2.874", "Ni 2.874 0 -2.874", "Ni -2.874 0 2.874", "Ni -2.874 2.874 0", "Ni 0 2.874 2.874", "Ni -2.874 -2.874 0", "Ni -2.874 0 -2.874"]}, "Sb on the Al site": {"place in the crystal, Å": [1.432, 1.432, 1.432], "nearest atoms, from there": ["Sb 0 0 0", "Ni 1.468 -1.468 -1.468", "Ni 1.468 1.468 -1.468", "Ni 1.468 -1.468 1.468", "Ni -1.468 -1.468 -1.468", "Ni -1.468 -1.468 1.468", "Ni -1.468 1.468 -1.468", "Ni -1.468 1.468 1.468", "Ni 1.468 1.468 1.468", "Al 2.93 0 0", "Al -2.93 0 0", "Al 0 0 2.93", "Al 0 0 -2.93", "Al 0 2.93 0", "Al 0 -2.93 0", "Al 0 2.875 -2.875", "Al 0 -2.875 2.875", "Al 0 -2.875 -2.875", "Al 2.875 2.875 0", "Al 2.875 -2.875 0", "Al 2.875 0 2.875", "Al 2.875 0 -2.875", "Al -2.875 0 2.875", "Al -2.875 2.875 0", "Al 0 2.875 2.875", "Al -2.875 -2.875 0", "Al -2.875 0 -2.875"]}}, "run_times": ["r²SCAN relaxation of the perfect crystal in our DFT code (2 atoms): 6 s on 8 vCPUs (AMD EPYC).", "r²SCAN relaxations from several starts, without symmetry, in our DFT code, 2 runs (64 atoms): 346 to 618 s each on 16 vCPUs (AMD EPYC, Intel Xeon 6975P-C).", "r²SCAN search for lower electronic states in our DFT code, 2 runs (64 atoms): 246 to 518 s each on 16 vCPUs (Intel Xeon, Intel Xeon 6975P-C).", "PBEsol stresses of the perfect crystal, for its volume, in our DFT code (2 atoms): 8 s on 8 vCPUs (AMD EPYC).", "PBEsol search for lower electronic states in our DFT code, 2 runs (64 atoms): 50 to 129 s each on 16 vCPUs (AMD EPYC 9R45, Intel Xeon 6975P-C).", "RPBE stresses of the perfect crystal, for its volume, in our DFT code (2 atoms): 9 s on 8 vCPUs (AMD EPYC).", "RPBE search for lower electronic states in our DFT code, 2 runs (64 atoms): 110 to 135 s each on 16 vCPUs (AMD EPYC 9755, Intel Xeon 6975P-C).", "r²SCAN relaxation in our DFT code, 2 runs (216 atoms): 66 to 103 s each on 16 vCPUs (AMD EPYC 9R45, Intel Xeon 6975P-C).", "r²SCAN residual resistivity in our DFT code, 6 runs (64 to 216 atoms): 25 to 499 s each on 16 vCPUs (AMD EPYC, AMD EPYC 9R45, Intel Xeon, Intel Xeon 6975P-C).", "PBEsol residual resistivity in our DFT code, 2 runs (216 atoms): 138 to 300 s each on 16 vCPUs (AMD EPYC, Intel Xeon).", "RPBE residual resistivity in our DFT code, 2 runs (216 atoms): 145 to 316 s each on 16 vCPUs (AMD EPYC, Intel Xeon 6975P-C).", "LAK stresses of the perfect crystal, for its volume, in our DFT code (2 atoms): 10 s on 8 vCPUs (AMD EPYC).", "LAK residual resistivity in our DFT code, 2 runs (216 atoms): 378 to 518 s each on 16 vCPUs (Intel Xeon, Intel Xeon 6975P-C).", "r²SCAN single point on the perfect supercell in our DFT code, 2 runs (64 to 216 atoms): 8 to 26 s each on 16 vCPUs (AMD EPYC).", "PBEsol single point on the perfect supercell in our DFT code (216 atoms): 20 s on 16 vCPUs (AMD EPYC).", "RPBE single point on the perfect supercell in our DFT code (216 atoms): 25 s on 16 vCPUs (AMD EPYC).", "r²SCAN stresses of the perfect crystal, for its volume, in our DFT code (2 atoms): 9 s on 8 vCPUs (AMD EPYC)."]}